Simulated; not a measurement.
{"subject": "A step of wet etching: the Si–Si bond of Si(OH)₃–SiH₃, attacked in water by HO₂⁻, as an oxidant, with no further water molecules", "context": "The cluster is a free molecule that stands for one site of silicon, with no lattice to hold it. The etchant is met in the SC-1 clean. Clusters and etchants are crossed systematically, so this needn't be a workable etch, and one step's rate isn't a film's etch rate.", "cluster_smiles": "O[Si:1](O)(O)[SiH3:2]", "etchant_smiles": "[O-:3][OH:4]", "numbered_atoms": "1 is the centre, 2 leaves it, and 3 or an atom like it attacks, and parts from 4. Protons on N, O, S and halogens are free to move, so the names are of the starting forms.", "total_charge": -1, "method": {"search": "A learned potential (OrbMol-v2), with a correction for the solvent that we fitted to DFT, searched at random for the complexes, intermediates and saddles, with protons passing directly or by way of the other molecules. It kept only paths on which the named etchant breaks the named bond, though a water may bind the centre too, and which leave the cluster's other bonds whole. So an attack by another of the molecules, on another bond or on a capping group may be faster. Most of that search ran on a quicker network that we taught to copy the potential, which then refined the lowest. All structures are closed shells, so no path by way of radicals, or of the solid's own electrons and holes, was searched.", "structures_and_vibrations": "B3LYP-D4 in PySCF, in a C-PCM continuum of water with SMD's radii (but at least 2 Å for metals), then converged the lowest candidates, followed each saddle downhill to both its ends by relaxations in short steps, and gave the vibrations, by differences of its forces. Its basis is def2-SVP on H to F, and def2-TZVP on heavier atoms without the main groups' f functions, with diffuse functions on N, chalcogens and halogens. Every structure, vibration and energy here is from DFT or beyond. ", "energies": "Final energies are single points by PySCF, in the def2-TZVPD basis with density fitting, in SMD's continuum of water at 25 °C, with SMD18's radii for Br and I and at least 2 Å for each metal. Elements past Kr have def2's scalar-relativistic core potentials, and there is no other relativity, no spin–orbit coupling and no counterpoise correction. The second continuum is C-PCM, with 1.2 times the van der Waals radii (1.32 Å for H, and at least 2.4 Å for metals) and no surface tensions. The values in a vacuum are on the same structures. There most ions with two or more negative charges don't bind their last electrons, which only the basis holds in. CCSD(T) is a composite estimate of its basis limit in a vacuum, with ωB97M-V's solvation energy added: Hartree–Fock in quadruple zeta, MP2's correlation extrapolated from triple and quadruple zeta (both by PySCF), and Psi4's DLPNO-CCSD(T) less its local MP2 in triple zeta, with its normal cut-offs, but for a tight one on pairs and looser ones on triples. The bases are jun-cc-pV(n+d)Z for H, B to F and Al to Cl, cc-pwCVnZ for the d block, and aug-cc-pwCVnZ less its highest diffuse shell for the heavier p block, with core potentials from Cu on. The d block's outer cores and the heavier p block's d shells are correlated, and other cores are frozen. On 14 small reactions of ours, the local approximation was 0.014 eV (0.6% of their mean size) from canonical CCSD(T) on average, and at most 0.04 eV (3%), and bound every complex a little too weakly.", "charges_and_bond_orders": "Charges, Wiberg's bond orders (both in intrinsic atomic orbitals) and frontier levels are ωB97M-V's in SMD. Atoms are numbered by their lines in that point's own structure, and angles are in degrees.", "free_energies": "A free energy adds to each method's energy the zero-point and thermal terms of a rigid rotor and harmonic oscillator, with Grimme's free-rotor entropy for soft modes, at 1 mol/L. Each state is the lowest arrangement that was found for it, with no symmetry number or entropy of conformers, so values are for one bond. Changes of conformer and of hydrogen bonds, the moves of protons away from an intermediate's centre or within the reactants' and products' complexes, and a metal's uptake of water are all taken to be fast.", "barriers_and_rates": "The barrier is the largest rise in free energy along the path, from the separate reactants, their complex, or any intermediate that is reached before that rise's top. B3LYP-D4, with estimated thermal terms, judges which minima off the path are so reached. But where such a minimum seemed deep enough to raise the barrier, and its way in lay within about 30 kJ/mol of that top, ωB97M-V at 25 °C settles it for all methods. Every method's barrier is along the path that is lowest by ωB97M-V, which needn't be its own lowest. Rates are Eyring's, with no tunnelling or recrossing. The continuum is that of pure water at 25 °C at every temperature, which is a rough stand-in for a hot or concentrated bath, and its own entropy is counted in the energy. Bringing molecules together costs a gas's entropy here, so a barrier from the separate reactants probably grows too fast with temperature, by roughly 15 kJ/mol in 100 K, and these rates give no reliable activation energy."}, "known_errors": "These calculations missed their check against measurements, in every method. On 31 measured rates of molecules in water, ωB97M-V's barriers are 13 kJ/mol (17%) off on average, which is over a hundredfold in rate. It orders 49 of 53 clearly different pairs of molecules' rates rightly, but its differences are about as far off as the measured ones are large. Against 19 etch rates of Si, Ge and their compounds, each taken as one site's barrier, it's 27 kJ/mol (30%) off, and orders only 16 of 21 clear pairs rightly, so it doesn't predict selectivities. Its 22 activation energies are 30 kJ/mol (51%) too low on average. No molecule tested an oxidation, fluoride's attack on Si, or any bond of Si or Ge but Si–O, and nothing tested HfO₂, ZrO₂, a low-k film or any III–V compound but AlN. For Si–Si and Si–H bonds, ωB97M-V's barriers are 4 kJ/mol (5%) off on average against five etch rates of silicon, in baths with no oxidant. The continuum alone hydrates a small ion too weakly, so with few waters the separate reactants lie too high, by tens of kJ/mol where there are none, and the levels above them are too low. The barrier can still be much higher, with so little water to carry a proton or hydrate the group that leaves. In our oxidations by peroxides, ωB97M-V is on average 14 kJ/mol (about 12% of the barrier) above CCSD(T) at 100 highest saddles whose O–O is over 1.7 Å, by up to 49, but on average level with it at 292 shorter ones. So a barrier with a long O–O is probably too high, and its choice between two mechanisms with unlike O–O lengths is unreliable. The products' complex is the lowest oxidised form that was found, which may lie further steps beyond the last saddle. In our own tests, three new searches in place of the one, with an earlier and less thorough way of following them up, moved 102 barriers by 4 kJ/mol (6%) on average, 13 of them by over 10, and by at most 26. Converging and vibrating the structures again in a triple-zeta basis on every atom moved 21 smaller cases' barriers by 1.2 kJ/mol (1.4%) on average, and by at most 4. The forces leave out the grid's response. Adding it, on a finer grid, moved 34 structures' free energies by 0.3 kJ/mol on average (0.4% of a typical barrier), and by at most 3.", "separate_reactants": {"about": "The zero of every level is the cluster alone at 1 mol/L, and the etchant together with its waters at 1 mol/L, each in the continuum.", "cluster": {"centre": "Si2", "centre's_charge": 1.56, "centre's_neighbours": [{"atoms": "Si2–Si5", "group": "SiH₃, which leaves", "length_ang": 2.341, "bond_order": 0.9, "charge": 0.3}, {"atoms": "Si2–O1", "group": "OH", "length_ang": 1.649, "bond_order": 0.74, "charge": -0.91, "hydrogen_bonds_accepted": 0, "angle_from_the_leaving_atom": 114}, {"atoms": "Si2–O3", "group": "OH", "length_ang": 1.648, "bond_order": 0.76, "charge": -0.91, "hydrogen_bonds_accepted": 0, "angle_from_the_leaving_atom": 105}, {"atoms": "Si2–O4", "group": "OH", "length_ang": 1.649, "bond_order": 0.74, "charge": -0.91, "hydrogen_bonds_accepted": 0, "angle_from_the_leaving_atom": 114}], "highest_filled_eV": -10.131, "lowest_empty_eV": 0.69}, "etchant_with_its_waters": {"molecules": "HO₂⁻", "highest_filled_eV": -8.118}}, "mechanism": "oxidation in several steps", "lowest_path_found": [{"point": "the reactants' complex", "molecules": "Si₂H₅O₃⁻ + H₂O₂", "free_energy_at_25_C_kJ_per_mol": {"ωB97M-V": -30.1, "PBE0-D3(BJ)": -36.8, "r²SCAN-D4": -42.3, "LC-ωPBE-D3(BJ)": -28.1, "CCSD(T)": -31.3, "ωB97M-V in C-PCM": -51.5}, "energy_without_thermal_terms_by_ωB97M-V_kJ_per_mol": -76.9, "centre": "Si2", "centre's_charge": 1.54, "centre's_neighbours": [{"atoms": "Si2–Si5", "group": "SiH₃, which leaves", "length_ang": 2.354, "bond_order": 0.85, "charge": 0.22}, {"atoms": "Si2–O1", "group": "OH", "length_ang": 1.669, "bond_order": 0.69, "charge": -0.95, "hydrogen_bonds_accepted": 0, "angle_from_the_leaving_atom": 108}, {"atoms": "Si2–O3", "group": "OH", "length_ang": 1.676, "bond_order": 0.68, "charge": -0.93, "hydrogen_bonds_accepted": 0, "angle_from_the_leaving_atom": 107}, {"atoms": "Si2–O4", "group": "O", "length_ang": 1.59, "bond_order": 0.99, "charge": -1.13, "hydrogen_bonds_accepted": 1, "angle_from_the_leaving_atom": 112}]}, {"point": "saddle 1", "what": "Between the two ends of its descents, Si2–O6 forms and H8 moves from O6 to O1.", "unstable_mode_per_cm": "50i", "that_mode_mostly_changes": ["O6–H8", "Si2–O6"], "free_energy_at_25_C_kJ_per_mol": {"ωB97M-V": 0.7, "PBE0-D3(BJ)": 1.1, "r²SCAN-D4": -7.6, "LC-ωPBE-D3(BJ)": 7.0, "CCSD(T)": 3.2, "ωB97M-V in C-PCM": -21.4}, "energy_without_thermal_terms_by_ωB97M-V_kJ_per_mol": -52.4, "centre": "Si2", "centre's_charge": 1.55, "centre's_neighbours": [{"atoms": "Si2–Si5", "group": "SiH₃, which leaves", "length_ang": 2.331, "bond_order": 0.88, "charge": 0.28}, {"atoms": "Si2–O1", "group": "OH", "length_ang": 1.658, "bond_order": 0.72, "charge": -0.94, "hydrogen_bonds_accepted": 0, "angle_from_the_leaving_atom": 114}, {"atoms": "Si2–O3", "group": "OH", "length_ang": 1.653, "bond_order": 0.73, "charge": -0.95, "hydrogen_bonds_accepted": 0, "angle_from_the_leaving_atom": 111}, {"atoms": "Si2–O4", "group": "OH", "length_ang": 1.666, "bond_order": 0.71, "charge": -0.93, "hydrogen_bonds_accepted": 0, "angle_from_the_leaving_atom": 112}, {"atoms": "Si2–O6", "group": "O(O)", "length_ang": 2.667, "bond_order": 0.1, "charge": -0.69, "hydrogen_bonds_accepted": 1, "angle_from_the_leaving_atom": 71}], "other_changing_bonds": [{"atoms": "O6–H8", "length_ang": 1.886, "bond_order": 0.07}]}, {"point": "intermediate 1", "what": "an adduct", "molecules": "Si₂H₇O₅⁻", "free_energy_at_25_C_kJ_per_mol": {"ωB97M-V": -32.7, "PBE0-D3(BJ)": -29.3, "r²SCAN-D4": -40.9, "LC-ωPBE-D3(BJ)": -24.1, "CCSD(T)": -32.9, "ωB97M-V in C-PCM": -56.2}, "energy_without_thermal_terms_by_ωB97M-V_kJ_per_mol": -84.9, "centre": "Si2", "centre's_charge": 1.53, "centre's_neighbours": [{"atoms": "Si2–Si5", "group": "SiH₃, which leaves", "length_ang": 2.378, "bond_order": 0.82, "charge": 0.25}, {"atoms": "Si2–O1", "group": "OH", "length_ang": 1.697, "bond_order": 0.68, "charge": -0.93, "hydrogen_bonds_accepted": 0, "angle_from_the_leaving_atom": 124}, {"atoms": "Si2–O3", "group": "OH", "length_ang": 1.75, "bond_order": 0.58, "charge": -0.96, "hydrogen_bonds_accepted": 0, "angle_from_the_leaving_atom": 87}, {"atoms": "Si2–O4", "group": "OH", "length_ang": 1.702, "bond_order": 0.66, "charge": -0.93, "hydrogen_bonds_accepted": 0, "angle_from_the_leaving_atom": 123}, {"atoms": "Si2–O6", "group": "O(O)", "length_ang": 1.817, "bond_order": 0.51, "charge": -0.59, "hydrogen_bonds_accepted": 0, "angle_from_the_leaving_atom": 83}]}, {"point": "saddle 2", "what": "Between the two ends of its descents, Si5–O6 forms, Si2–Si5 breaks, O6–O7 breaks and H8 moves from O1 to O7.", "unstable_mode_per_cm": "451i", "that_mode_mostly_changes": ["O6–O7", "Si5–O6"], "free_energy_at_25_C_kJ_per_mol": {"ωB97M-V": -7.1, "PBE0-D3(BJ)": -16.6, "r²SCAN-D4": -49.4, "LC-ωPBE-D3(BJ)": 16.2, "CCSD(T)": -17.6, "ωB97M-V in C-PCM": -31.5}, "energy_without_thermal_terms_by_ωB97M-V_kJ_per_mol": -55.2, "centre": "Si2", "centre's_charge": 1.64, "centre's_neighbours": [{"atoms": "Si2–Si5", "group": "SiH₃(O), which leaves", "length_ang": 2.472, "bond_order": 0.62, "charge": 0.26}, {"atoms": "Si2–O1", "group": "OH", "length_ang": 1.687, "bond_order": 0.69, "charge": -0.94, "hydrogen_bonds_accepted": 0, "angle_from_the_leaving_atom": 133}, {"atoms": "Si2–O3", "group": "OH", "length_ang": 1.715, "bond_order": 0.61, "charge": -0.94, "hydrogen_bonds_accepted": 0, "angle_from_the_leaving_atom": 92}, {"atoms": "Si2–O4", "group": "OH", "length_ang": 1.686, "bond_order": 0.67, "charge": -0.94, "hydrogen_bonds_accepted": 0, "angle_from_the_leaving_atom": 114}, {"atoms": "Si2–O6", "group": "O(O)(Si)", "length_ang": 1.745, "bond_order": 0.6, "charge": -0.6, "hydrogen_bonds_accepted": 0, "angle_from_the_leaving_atom": 68}], "other_changing_bonds": [{"atoms": "Si5–O6", "length_ang": 2.433, "bond_order": 0.2}, {"atoms": "O6–O7", "length_ang": 1.645, "bond_order": 0.77}]}, {"point": "the products' complex", "molecules": "Si₂H₅O₄⁻ + H₂O", "free_energy_at_25_C_kJ_per_mol": {"ωB97M-V": -573.8, "PBE0-D3(BJ)": -552.4, "r²SCAN-D4": -570.2, "LC-ωPBE-D3(BJ)": -561.7, "CCSD(T)": -585.2, "ωB97M-V in C-PCM": -592.4}, "energy_without_thermal_terms_by_ωB97M-V_kJ_per_mol": -624.0, "centre": "Si2", "centre's_charge": 1.87, "centre's_neighbours": [{"atoms": "Si2–Si5", "group": "SiH₃(O), which leaves", "length_ang": 3.137, "bond_order": 0, "charge": 1.04}, {"atoms": "Si2–O1", "group": "O", "length_ang": 1.573, "bond_order": 1.04, "charge": -1.16, "hydrogen_bonds_accepted": 1}, {"atoms": "Si2–O3", "group": "OH", "length_ang": 1.669, "bond_order": 0.68, "charge": -0.94, "hydrogen_bonds_accepted": 0}, {"atoms": "Si2–O4", "group": "OH", "length_ang": 1.667, "bond_order": 0.69, "charge": -0.94, "hydrogen_bonds_accepted": 0}, {"atoms": "Si2–O6", "group": "O(Si)", "length_ang": 1.654, "bond_order": 0.65, "charge": -1.03, "hydrogen_bonds_accepted": 0}]}], "barrier": {"at_25_C_kJ_per_mol": {"ωB97M-V": 30.8, "PBE0-D3(BJ)": 37.9, "r²SCAN-D4": 34.7, "LC-ωPBE-D3(BJ)": 44.3, "CCSD(T)": 34.5, "ωB97M-V in C-PCM": 30.2}, "range_over_the_methods_kJ_per_mol": 14.1, "that_range_as_percent_of_ωB97M-V's_barrier": 46, "by_ωB97M-V_it_runs": "from the reactants' complex to saddle 1", "its_parts_by_ωB97M-V_kJ_per_mol": {"energy_in_a_vacuum": 20.1, "the_continuum": 4.5, "zero_point_energy": 1.6, "thermal_enthalpy": -2.9, "minus_T_times_entropy": 7.5}, "the_same_rise_by_the_structures'_B3LYP-D4_kJ_per_mol": 36.0}, "rates": [{"celsius": 25, "barrier_by_ωB97M-V_kJ_per_mol": 30.8, "log10_of_the_rate_per_second_with_1_mol_per_L_of_etchant": {"ωB97M-V": 7.4, "PBE0-D3(BJ)": 6.2, "r²SCAN-D4": 6.7, "LC-ωPBE-D3(BJ)": 5.0, "CCSD(T)": 6.7, "ωB97M-V in C-PCM": 7.5}, "log10_of_the_dilute_rate_constant_from_the_separate_reactants_by_ωB97M-V_L_per_mol_s": "so high that the reactants' meeting would limit it"}, {"celsius": 80, "barrier_by_ωB97M-V_kJ_per_mol": 31.8, "log10_of_the_rate_per_second_with_1_mol_per_L_of_etchant": {"ωB97M-V": 8.2, "PBE0-D3(BJ)": 7.1, "r²SCAN-D4": 7.6, "LC-ωPBE-D3(BJ)": 6.2, "CCSD(T)": 7.6, "ωB97M-V in C-PCM": 8.3}}], "net_reaction": {"about": "That bond's reaction with the neutral reagent, between separate molecules in the continuum with no explicit water, each at 1 mol/L but for water, which is pure. The path's own products may differ from these, as by taking up water. Against eight measured equilibria, ωB97M-V's net reactions are 28 kJ/mol (109%) too favourable for the four in which HF replaces a borate's OH, and 6 (47%) off on average for the rest.", "smiles": "OO + O[Si](O)(O)[SiH3] >> O + O[Si](O)(O)O[SiH3]", "free_energy_at_25_C_kJ_per_mol": {"ωB97M-V": -546.9, "PBE0-D3(BJ)": -521.1, "r²SCAN-D4": -536.5, "LC-ωPBE-D3(BJ)": -535.5, "CCSD(T)": -557.8, "ωB97M-V in C-PCM": -549.1}, "energy_without_thermal_terms_by_ωB97M-V_kJ_per_mol": -563.2}, "other_saddles_or_held_points": {"about": "These are the structures' own B3LYP-D4 energies, with no thermal terms, above the reactants' complex. None is on the paths above.", "list": [{"between": ["intermediate 1", "an intermediate with the bond whole"], "is_a_saddle": true, "energy_kJ_per_mol": 35.1, "changing_bonds_ang": ["Si–O 2.79", "Si–O 2.18"]}]}, "starts_in_the_search": 11425, "series": ["Si–SiH₃, with OH or SiH₃ on the centre, in which what changes is the number of SiH₃ groups on the centre", "Si–SiH₃, with H or OH on the centre, in which what changes is the number of OH groups on the centre", "Si–SiH₃, with OH or F on the centre, in which what changes is the number of F groups on the centre", "M(OH)₃–M′H₃, in which what changes is the elements M and M′", "Si(OH)₃ bound to a larger piece of Si or SiGe, in which what changes is the group that leaves", "Si(OH)₃ bound to a substituted Si, in which what changes is the group that leaves", "Si(OH)₃ bound to a dopant, in which what changes is the group that leaves", "Si(OH)₃–SiH₃ with each etchant"], "structures_ang": {"the separate cluster": ["O -1.732 -1.015 0.006", "Si -0.203 -0.495 -0.323", "O 0.936 -1.598 0.124", "O -0.298 -0.325 -1.960", "Si 0.374 1.481 0.791", "H -1.951 -1.254 0.920", "H 0.886 -2.505 -0.220", "H 0.492 -0.037 -2.441", "H 0.319 1.281 2.263", "H -0.574 2.564 0.421", "H 1.750 1.904 0.418"], "the reactants' complex": ["O -0.585 -1.101 -0.894", "Si 0.652 -0.291 -0.120", "O 1.936 -1.341 -0.367", "O 0.313 0.013 1.403", "Si 1.111 1.676 -1.329", "O -2.105 -0.178 2.110", "O -2.642 -1.041 1.082", "H -1.401 -1.141 -0.350", "H 2.803 -1.040 -0.055", "H -1.099 -0.096 1.833", "H 1.318 1.437 -2.787", "H 0.000 2.663 -1.207", "H 2.343 2.355 -0.830", "H -2.644 -1.917 1.509"], "saddle 1": ["O 1.567 1.134 0.841", "Si -0.044 0.876 0.547", "O -0.743 -0.168 1.622", "O -0.660 2.377 0.926", "Si -0.509 0.267 -1.655", "O 1.298 -1.355 -0.033", "O 0.722 -2.293 0.946", "H 1.980 0.255 0.672", "H -0.370 -1.082 1.527", "H -1.605 2.520 0.770", "H -1.219 -1.038 -1.725", "H -1.396 1.255 -2.348", "H 0.728 0.186 -2.477", "H 0.250 -2.934 0.388"], "intermediate 1": ["O 0.245 0.767 -1.740", "Si -0.212 0.158 -0.224", "O -1.630 -0.627 -0.884", "O -1.054 1.304 0.712", "Si 0.427 -1.971 0.619", "O 1.326 0.705 0.574", "O 1.579 2.155 0.448", "H 1.029 1.335 -1.691", "H -2.092 -0.117 -1.567", "H -2.006 1.315 0.545", "H 1.636 -2.044 1.489", "H 0.681 -2.924 -0.505", "H -0.680 -2.583 1.415", "H 0.751 2.528 0.809"], "saddle 2": ["O 1.354 -1.064 1.264", "Si 0.346 0.141 0.650", "O -0.395 0.345 2.183", "O 1.138 1.627 0.571", "Si -1.837 0.103 -0.509", "O 0.496 -0.374 -1.010", "O 2.004 -0.832 -1.482", "H 1.895 -1.432 0.546", "H -1.088 1.019 2.205", "H 1.535 1.810 -0.293", "H -1.978 0.635 -1.894", "H -2.811 0.905 0.306", "H -2.403 -1.279 -0.529", "H 1.743 -1.605 -2.010"], "the products' complex": ["O 1.440 0.537 -0.868", "Si 0.181 1.248 -0.251", "O 0.459 2.178 1.107", "O -0.533 2.231 -1.393", "Si -1.433 -1.332 0.511", "O -0.999 0.233 0.308", "O 2.190 -1.843 -0.078", "H 1.884 -0.929 -0.386", "H 1.169 2.832 1.031", "H -1.295 2.751 -1.098", "H -1.071 -2.147 -0.677", "H -2.903 -1.382 0.701", "H -0.774 -1.909 1.709", "H 1.686 -2.468 -0.618"]}, "run_times": ["search by a learned potential (OrbMol-v2) plus a model of solvation, 3 runs (11 to 14 atoms): 36 to 971 s each on 16 vCPUs (AMD EPYC).", "convergence of saddles, with the descents to their ends, by B3LYP-D4 in C-PCM water, in PySCF, 4 runs (14 atoms): 267 to 605 s each on 4 vCPUs (AMD EPYC).", "relaxation of the lowest candidates by B3LYP-D4 in C-PCM water, in PySCF, 8 runs (3 to 14 atoms): 15 to 354 s each on 4 vCPUs (AMD EPYC).", "vibrations by B3LYP-D4 in C-PCM water, in PySCF, 5 runs (14 atoms): 96 to 137 s each on 16 vCPUs (AMD EPYC).", "vibrations by B3LYP-D4 in C-PCM water, in PySCF, 5 runs (3 to 12 atoms): 7 to 177 s each on 4 vCPUs (AMD EPYC).", "search by a learned potential (OrbMol-v2) plus a model of solvation, 3 runs (3 to 4 atoms): 10 to 60 s each on 4 vCPUs (AMD EPYC).", "def2-TZVPD single points in PySCF, in four functionals in SMD water, and in ωB97M-V also in C-PCM and a vacuum, 10 runs (3 to 14 atoms): 17 to 330 s each on 4 vCPUs (AMD EPYC, Intel Xeon)."]}